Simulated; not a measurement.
{"formula": "NaC6O2Br4", "space_group": "P2_1/c", "property": "a calculation that gave no result", "of": {"calculation": "the electrons' response", "settings": {"functional": "hse06"}}, "method": {"name": "the electrons' response in HSE06, for the crystal as relaxed in r²SCAN+rVV10", "program": "dft"}, "notes": ["The remaining notes are on the crystal's structure and ground state.", "r²SCAN+rVV10 can choose the wrong magnetic order, or give one to a crystal that really has none."], "caution": "The crystal's structure or ground state is in some doubt; see the notes after the results.", "structure": {"cell": {"a": 8.131, "b": 3.673, "c": 16.388, "beta": 111.8}, "sites": [["Na", "2a", 0, 0, 0], ["C", "4e", 0.3118, 0.0057, 0.4835], ["C", "4e", 0.3796, 0.6337, 0.9194], ["C", "4e", 0.4429, 0.1415, 0.5646], ["O", "4e", 0.1492, 0.0063, 0.4699], ["Br", "4e", 0.2072, 0.706, 0.3131], ["Br", "4e", 0.3537, 0.183, 0.1479]], "relaxed_in": "r²SCAN+rVV10", "starting_structure": "a measured one from the Crystallography Open Database"}, "ground_state": {"method": "r²SCAN+rVV10", "program": "dft", "energy_above_hull_meV_per_atom": 324, "magnetic_order": "antiferromagnetic"}, "notes_on_the_results": {"notes": ["It was stopped before it finished.", "The remaining notes are on the crystal's structure and ground state.", "Where a spin is spread over several atoms, as here, the gap in r²SCAN+rVV10 was typically about half of HSE06's in our tests."]}, "run_times": {"this_calculation": ["HSE06 single point (52 atoms, 15 k-points, spin-polarised): 3.5 min on 16 vCPUs (Intel Xeon).", "HSE06 DFPT permittivity and Born charges with their ground state, unfinished (52 atoms, 15 k-points, spin-polarised): 20 h on 32 vCPUs (Intel Xeon).", "Together these used 641 vCPU-hours."]}}